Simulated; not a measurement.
{"formula": "Th7Fe3", "space_group": "P6_3mc", "property": "relaxed structure and formation energy", "method": {"name": "r²SCAN", "program": "our DFT code", "known_error": "On magnetic metals in our tests, it missed measured formation enthalpies by 0.08 eV per atom and volumes by 2% on average. Its competing phases and elements may have used any of our builds. Put on one zero, their energies agreed within 0.13 meV per atom in nine of ten, but about one magnetic run in fifty ended in another state."}, "notes": ["A learned potential took the relaxation's first steps, and DFT finished it. No distortion of lower symmetry was looked for, except any that an order of spins or orbitals brings, so the crystal may be unstable against one.", "The values with spin–orbit coupling rest on a further run, with no atom moved and the spins started along c. All the others leave it out. In our tests on ThN and ThTe, the coupling raised the formation energy by 0.01 eV per atom in our DFT code, but by 0.06 and 0.03 in VASP.", "The hull is built from a list of measured and predicted phases of these elements, in the same method. Most of those were relaxed by a learned potential and then loosely by DFT, which in a few left the potential's cell as it was.", "In our tests the cohesive energies of 22 transition metals missed by 0.4 eV per atom on average, and a compound carries its elements' errors in proportion.", "In our tests the cohesive energies of Th to Cm missed by up to 1 eV per atom.", "The states at the Fermi level are averaged over about 0.1 eV.", "A label such as Th1 counts that element's sites, in the structure's order.", "Our list of phases has no other structure of this formula, so none was compared.", "r²SCAN puts the magnetic metals Cr, Fe and Co too low in energy beside many of their compounds, so one that has been made can seem unstable, most of all where that element is among its competing phases. In our tests, the formation energies of CoSb, Co₂P, Zr₂Co, HfCo₂, FeGe, FeSi and Cr₃Si lay about 0.1 to 0.2 eV per atom above measured ones, but those of Pt's alloys with Cr or Fe (CrPt₃, FePt, FePt₃ and Fe₃Pt) lay about as far below.", "Thorium has no stable isotope, so this crystal is radioactive.", "r²SCAN can give a metal moments that are too large, or that the real one lacks, and can choose the wrong order."], "structure": {"cell": {"a": 9.642, "c": 6.283}, "sites": [["Th", "2b", "1/3", "2/3", 0], ["Th", "6c", 0.1241, 0.8759, 0.2275], ["Th", "6c", 0.4581, 0.5419, 0.5262], ["Fe", "6c", 0.1828, 0.8172, 0.765]], "relaxed_in": "r²SCAN", "before_relaxation": {"source": "a calculated one from the Materials Project", "space_group": "P6_3mc", "cell": {"a": 9.622, "c": 6.289}, "sites": [["Th", "2b", "1/3", "2/3", 0], ["Th", "6c", 0.1241, 0.8759, 0.2311], ["Th", "6c", 0.4587, 0.5413, 0.5348], ["Fe", "6c", 0.1836, 0.8164, 0.763]]}}, "values": {"formation_energy_eV_per_atom": 0.073, "energy_above_hull_meV_per_atom": 73, "cohesive_energy_eV_per_atom": 5.48, "band_gap_eV": 0.0, "states_at_fermi_level_per_eV_per_atom": 1.03, "unenhanced_sommerfeld_coefficient_mJ_per_K2_per_mol_of_atoms": 2.42, "density_g_per_cm3": 11.77, "volume_Å3_per_atom": 25.29, "magnetic_order": "antiferromagnetic", "kind_of_order_is_decided_in_this_method": true, "net_moment_μB_per_formula_unit": 0.0, "formation_energy_with_spin_orbit_eV_per_atom": 0.061, "band_gap_with_spin_orbit_eV": 0.0, "states_at_fermi_level_with_spin_orbit_per_eV_per_atom": 0.99, "dimensions_of_bonding": 3, "is_polar": true, "nearest_neighbours_Å": {"Th–Fe": 2.71}, "neighbours": {"Th1": "3 Fe at 2.92 Å and 12 Th at 3.49 to 3.91 Å", "Th2": "4 Fe (2 at 2.71, 1 at 3.07 and 1 at 3.52 Å, the nearest two 155° apart) and 11 Th at 3.58 to 3.78 Å", "Th3": "4 Fe (2 at 2.77 and 2 at 3.52 Å, the nearest two 104° apart) and 11 Th at 3.44 to 3.91 Å", "Fe": "9 Th (6 at 2.71 to 3.07 and 3 at 3.52 Å)"}, "lowest_mixture_of_other_formulas": [{"formula": "Th", "share_of_atoms": 0.7}, {"formula": "Fe", "share_of_atoms": 0.3}], "energy_above_that_mixture_meV_per_atom": 73}, "measured": ["Measurements find no magnetic order, from the magnetic susceptibility (a Pauli paramagnet; quoted by a paper on the web site scholars.uky.edu).", "The measured Debye temperature is 152 K, from the low-temperature heat capacity, on a polycrystal (Tran and Sahakyan, Scientific Reports, 2017).", "The measured electron–phonon coupling is 0.59, by McMillan's formula, from the critical and Debye temperatures, on a polycrystal (Tran and Sahakyan, Scientific Reports, 2017).", "The measured superconducting critical temperature is 1.98 K, by heat capacity, on a polycrystal (Tran and Sahakyan, Scientific Reports, 2017).", "The measured Sommerfeld coefficient is 52.7 mJ/K² per mole of formula units, by heat capacity, on a polycrystal (Tran and Sahakyan, Scientific Reports, 2017).", "Measured: Sommerfeld coefficient 5.27 mJ/(K² mol of atoms) (by heat capacity, on a polycrystal).", "Measured: band gap 0 eV (D10_2, a metal, no gap)."], "notes_on_the_results": {"notes": ["The formation energy is relative to fcc Th and ferromagnetic bcc Fe.", "The relaxed crystal is itself among the listed phases, one from the Materials Project, and the Materials Project or the COD lists a sample in its space group."]}, "run_times": {"relaxation_and_ground_state": ["Our DFT code, r²SCAN single point, 3 runs (20 atoms): from 41 s (112 k-points, light settings) to 2.0 min (36 k-points, spin-polarised) on 4 vCPUs (AMD EPYC), summing to 4.4 min.", "Our DFT code, r²SCAN single point, 8 runs: from 27 s (20 atoms, 96 k-points, spin-polarised, light settings) to 2.5 min (40 atoms, 48 k-points, spin-polarised, light settings) on 16 vCPUs (AMD EPYC), summing to 8.0 min.", "Our DFT code, r²SCAN relaxation, 5 runs (20 atoms, 96 k-points): from 32 s (5 steps) to 2.4 min (spin-polarised, 8 steps) on 16 vCPUs (AMD EPYC), summing to 6.8 min.", "Our DFT code, r²SCAN single point with band energies (20 atoms, 200 k-points, bands at 99 k-points, spin-polarised): 2.8 min on 16 vCPUs (AMD EPYC).", "Our DFT code, r²SCAN single point with density of states (20 atoms, 45 k-points, 360-point k-mesh for the density of states, spin-polarised): 63 s on 16 vCPUs (AMD EPYC).", "Our DFT code, r²SCAN+SOC single point with density of states (20 atoms, 45 k-points, 360-point k-mesh for the density of states): 3.5 min on 16 vCPUs (AMD EPYC).", "Together these used 6.2 vCPU-hours."]}}